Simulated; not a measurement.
{"formula": "GdAgS2", "space_group": "P4_12_12", "property": "band gap and magnetic moments under pressure", "method": {"name": "r²SCAN, from cells of slightly less and more volume with the shape and atoms relaxed, at 0 K", "program": "dft", "known_error": "In our tests of r²SCAN on nine mostly stiff crystals without moments, the gap's dE/d ln V was on average 1.0 eV from the measured one and its dE/dP 7 meV per GPa, though a soft crystal's error per GPa can be many times that, and those tests say nothing of a magnet's slopes."}, "notes": ["The remaining notes are on the crystal's structure and ground state.", "The gap in r²SCAN is typically 20 to 30% too narrow, by our tests.", "r²SCAN can choose the wrong magnetic order, or give one to a crystal that really has none."], "caution": "Some of these results are doubtful; see the notes after them.", "values": {"gap_slope_with_pressure_meV_per_GPa": null, "gap_slope_with_log_volume_eV": null, "least_direct_gap_slope_with_log_volume_eV": null, "log_moment_slope_with_log_volume": 0.02, "hydrostatic_bulk_modulus_GPa": 46.4}, "structure": {"cell": {"a": 7.705, "c": 12.563}, "sites": [["Ag", "8b", 0.0188, 0.2614, 0.1891], ["Gd", "8b", 0.0012, 0.2502, 0.6275], ["S", "8b", 0.0227, 0.2275, 0.8489], ["S", "8b", 0.0287, 0.2782, 0.4065]], "relaxed_in": "r²SCAN", "starting_structure": "a calculated one from the Open Quantum Materials Database"}, "ground_state": {"method": "r²SCAN", "program": "dft", "energy_above_hull_meV_per_atom": 0, "band_gap_eV": 1.96, "magnetic_order": "antiferromagnetic"}, "notes_on_the_results": {"notes": ["With 2% less and more volume (steps of 0.02 in ln V), and the shape and atoms relaxed, in the same magnetic order, the pressure changes by +0.95 and −0.90 GPa, which is a bulk modulus of 46.4 GPa. Each 1% of volume changes a by 0.14% and c by 0.72%.", "The r²SCAN gap changes by −71 meV when squeezed and by +56 meV when stretched. Those make no single slope. The squeezed side alone gives a dE/d ln V of 3.56 eV and the stretched side 2.82, and neither counts as a result.", "The least direct gap changes by −66 meV when squeezed and by +52 meV when stretched. Those make no single slope. The squeezed side alone gives a dE/d ln V of 3.32 eV and the stretched side 2.58, and neither counts as a result.", "The integral of the spin density's size, which is 1.78 μB per atom, changes by −0.03% when squeezed and by +0.03% when stretched, so d ln m/d ln V is 0.02.", "The remaining notes are on the crystal's structure and ground state.", "The crystal's relaxation began in space group P2_12_12_1 with 32 atoms in the primitive cell, and ended within 0.03 Å of the higher symmetry of space group P4_12_12.", "Only estimates put some other structures of this formula higher, so one may still be lower. They rest on stored DFT results in the DFT code's r²SCAN+rVV10, shifted by a fit to the scale of the DFT code's r²SCAN. Only the shift depends on structures that a learned potential relaxed."]}, "run_times": {"this_property": ["r²SCAN relaxation in a fixed cell, 6 runs (32 atoms, 75 k-points, spin-polarised): from 83 s (1 step) to 9.8 min (6 steps) on 16 vCPUs, summing to 37 min.", "r²SCAN single point with band energies, 3 runs (32 atoms, 75 k-points, bands at 41 k-points, spin-polarised): 2.0 to 4.2 min each on 16 vCPUs, summing to 8.9 min.", "Together these used 12 vCPU-hours."]}}